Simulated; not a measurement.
{"series": "Interstitials at the 30° Shockley partial in Si", "what_changes": "the defect", "about": "These values are gathered from the members' own records, and the series may have further members that aren't given here. A pair of members is compared in the methods that have both. The methods disagree on it if two put it in opposite orders, each by more than any stated margin, and it's otherwise too close to tell if one is within that margin. Signs are counted likewise. A percentage is null where the mean size is within the margin. Agreement between methods doesn't show that they're right.", "quantities": [{"quantity": "the binding energy at the best place found, with the Fermi level at mid-gap unless a note says otherwise, in eV (positive for attraction)", "methods_and_checks": ["Plane-wave PAW DFT, on periodic arrays of dislocations 1 to 4 nm apart. r²SCAN relaxed the structures, and the other methods are single points. This kind of calculation missed its small check against measurements. In Si, r²SCAN binds neutral O 44% and neutral B 90% more strongly than measured, and neutral Au 53% more weakly, though measurements average over sites. A weaker check of sites, mostly against images of nitride alloys, passed with 9 of 10: in eight cases in GaN, AlN and diamond (four from one experiment) r²SCAN puts the solute on the observed side of the core, as its size alone would, and in GaN it picks the dislocation that gathers more Al, but not the one that gathers more Mg. Binding energies in other hosts, and the charge levels, are unchecked."], "members": [{"member": "H", "note": "Its charge is +1 at the core and +1 in the perfect crystal.", "r²SCAN": 0.64, "HSE06": 0.58, "dielectric-dependent r²SCAN hybrid": 0.63}, {"member": "He", "r²SCAN": 0.71, "HSE06": 0.68, "dielectric-dependent r²SCAN hybrid": 0.71}, {"member": "Li", "note": "Its charge is +1 at the core and +1 in the perfect crystal.", "r²SCAN": 0.48, "HSE06": 0.44, "dielectric-dependent r²SCAN hybrid": 0.48}, {"member": "Be", "note": "Its charge is 0 at the core and +1 in the perfect crystal.", "r²SCAN": 0.9, "HSE06": 0.97, "dielectric-dependent r²SCAN hybrid": 0.93}, {"member": "B", "note": "Its charge is 0 at the core and +1 in the perfect crystal.", "r²SCAN": 1.06, "HSE06": 0.96, "dielectric-dependent r²SCAN hybrid": 1.11}, {"member": "C", "r²SCAN": 1.55, "HSE06": 1.58, "dielectric-dependent r²SCAN hybrid": 1.6}, {"member": "N", "r²SCAN": 1.43, "HSE06": 1.44, "dielectric-dependent r²SCAN hybrid": 1.48}, {"member": "O", "note": "Its record lists doubts.", "r²SCAN": 0.92, "HSE06": 0.93, "dielectric-dependent r²SCAN hybrid": 0.94}, {"member": "F", "note": "Its charge is −1 at the core and +1 in the perfect crystal.", "r²SCAN": 1.01, "HSE06": 0.77, "dielectric-dependent r²SCAN hybrid": 0.93}, {"member": "Na", "note": "Its charge is +1 at the core and +1 in the perfect crystal.", "r²SCAN": 1.76, "HSE06": 1.74, "dielectric-dependent r²SCAN hybrid": 1.75}, {"member": "Mg", "note": "Its charge is +1 at the core and +2 in the perfect crystal.", "r²SCAN": 1.08, "HSE06": 1.02, "dielectric-dependent r²SCAN hybrid": 1.03}, {"member": "Al", "note": "Its charge is +1 at the core and +1 in the perfect crystal.", "r²SCAN": 1.16, "HSE06": 1.32, "dielectric-dependent r²SCAN hybrid": 1.22}, {"member": "Si", "note": "Its charge is 0 at the core and +2 in the perfect crystal.", "r²SCAN": 1.52, "HSE06": 1.49, "dielectric-dependent r²SCAN hybrid": 1.58}, {"member": "S", "r²SCAN": 1.82, "HSE06": 1.8, "dielectric-dependent r²SCAN hybrid": 1.86}, {"member": "Cl", "note": "Its charge is −1 at the core and +1 in the perfect crystal.", "r²SCAN": 2.2, "HSE06": 2.01, "dielectric-dependent r²SCAN hybrid": 2.16}, {"member": "Ar", "r²SCAN": 4.19, "HSE06": 4.03, "dielectric-dependent r²SCAN hybrid": 4.22}, {"member": "K", "note": "Its charge is +1 at the core and +1 in the perfect crystal.", "r²SCAN": 3.84, "HSE06": 3.73, "dielectric-dependent r²SCAN hybrid": 3.86}, {"member": "Ca", "note": "Its charge is +2 at the core and +2 in the perfect crystal.", "r²SCAN": 2.57, "HSE06": 2.52, "dielectric-dependent r²SCAN hybrid": 2.58}, {"member": "Ti", "note": "Its charge is +1 at the core and +1 in the perfect crystal.", "r²SCAN": 0.12, "HSE06": 0.11, "dielectric-dependent r²SCAN hybrid": 0.13}, {"member": "V", "note": "Its charge is +1 at the core and +1 in the perfect crystal.", "r²SCAN": 0.12, "HSE06": 0.25, "dielectric-dependent r²SCAN hybrid": 0.18}, {"member": "Cr", "note": "Its charge is +1 at the core and +1 in the perfect crystal.", "r²SCAN": 0.41, "HSE06": 0.57, "dielectric-dependent r²SCAN hybrid": 0.49}, {"member": "Mn", "note": "Its charge is +1 at the core and +1 in the perfect crystal. The main value in HSE06 is for another structure at the core, which was relaxed with 6 μB, while r²SCAN's has 4. Its record lists other doubts.", "r²SCAN": 0.25, "HSE06": 0.47, "dielectric-dependent r²SCAN hybrid": 0.31}, {"member": "Fe", "note": "Its charge is +1 at the core and +1 in the perfect crystal. Its record lists doubts.", "r²SCAN": 0.14, "HSE06": 0.11, "dielectric-dependent r²SCAN hybrid": 0.13}, {"member": "Co", "note": "Its charge is +1 at the core and +1 in the perfect crystal. Its record lists doubts.", "r²SCAN": 0.14, "HSE06": 0.1, "dielectric-dependent r²SCAN hybrid": 0.12}, {"member": "Ni", "r²SCAN": 0.64, "HSE06": 0.61, "dielectric-dependent r²SCAN hybrid": 0.64}, {"member": "Cu", "note": "Its charge is +1 at the core and +1 in the perfect crystal.", "r²SCAN": 0.42, "HSE06": 0.32, "dielectric-dependent r²SCAN hybrid": 0.41}, {"member": "Zn", "note": "Its charge is 0 at the core and +1 in the perfect crystal.", "r²SCAN": 1.29, "HSE06": 1.37, "dielectric-dependent r²SCAN hybrid": 1.29}, {"member": "Ga", "note": "Its charge is +1 at the core and +1 in the perfect crystal.", "r²SCAN": 1.44, "HSE06": 1.6, "dielectric-dependent r²SCAN hybrid": 1.48}, {"member": "Ge", "note": "Its charge is 0 at the core and +2 in the perfect crystal.", "r²SCAN": 1.7, "HSE06": 1.64, "dielectric-dependent r²SCAN hybrid": 1.69}, {"member": "As", "r²SCAN": 2.07, "HSE06": 2.07, "dielectric-dependent r²SCAN hybrid": 2.13}, {"member": "Zr", "note": "Its charge is +1 at the core and +1 in the perfect crystal.", "r²SCAN": 0.79, "HSE06": 0.71, "dielectric-dependent r²SCAN hybrid": 0.76}, {"member": "Mo", "r²SCAN": 0.09, "HSE06": 0.08, "dielectric-dependent r²SCAN hybrid": 0.08}, {"member": "Ru", "r²SCAN": 0.45, "HSE06": 0.41, "dielectric-dependent r²SCAN hybrid": 0.44}, {"member": "Pd", "r²SCAN": 0.78, "HSE06": 0.76, "dielectric-dependent r²SCAN hybrid": 0.81}, {"member": "Ag", "note": "Its charge is +1 at the core and +1 in the perfect crystal.", "r²SCAN": 1.33, "HSE06": 1.33, "dielectric-dependent r²SCAN hybrid": 1.33}, {"member": "La", "note": "Its charge is +1 at the core and +1 in the perfect crystal.", "r²SCAN": 3.54, "HSE06": 3.5, "dielectric-dependent r²SCAN hybrid": 3.65}, {"member": "Hf", "note": "Its charge is +1 at the core and +1 in the perfect crystal.", "r²SCAN": 0.61, "HSE06": 0.59, "dielectric-dependent r²SCAN hybrid": 0.59}, {"member": "Ta", "note": "Its charge is +1 at the core and 0 in the perfect crystal.", "r²SCAN": 0.22, "HSE06": 0.32, "dielectric-dependent r²SCAN hybrid": 0.27}, {"member": "W", "r²SCAN": 0.11, "HSE06": 0.15, "dielectric-dependent r²SCAN hybrid": 0.12}, {"member": "Pt", "r²SCAN": 1.23, "HSE06": 1.22, "dielectric-dependent r²SCAN hybrid": 1.25}, {"member": "Au", "note": "Its charge is +1 at the core and +1 in the perfect crystal.", "r²SCAN": 1.47, "HSE06": 1.44, "dielectric-dependent r²SCAN hybrid": 1.42}], "agreement": {"margin": 0.03, "all methods": {"on_each_member's_sign": {"agree": 41, "disagree": 0}, "on_each_pair's_order": {"agree": 771, "disagree": 12, "too_close_to_tell": 37}}, "HSE06 against r²SCAN": {"on_each_member's_sign": {"agree": 41, "disagree": 0}, "on_each_pair's_order": {"agree": 771, "disagree": 10, "too_close_to_tell": 39}, "mean_difference": -0.0112, "mean_absolute_difference_as_percent_of_the_mean_size": 5.8, "mean_absolute_difference_in_changes_between_members_as_percent_of_their_mean_size": 9.5}, "dielectric-dependent r²SCAN hybrid against r²SCAN": {"on_each_member's_sign": {"agree": 41, "disagree": 0}, "on_each_pair's_order": {"agree": 787, "disagree": 2, "too_close_to_tell": 31}, "mean_difference": 0.0144, "mean_absolute_difference_as_percent_of_the_mean_size": 2.7, "mean_absolute_difference_in_changes_between_members_as_percent_of_their_mean_size": 4.2}}}]}